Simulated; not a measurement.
{"formula": "NbMoO4", "space_group": "Cmmm", "property": "surface energy and band edges", "of": {"face": "(0 1 0)", "termination": "O, with NbMoO2 at 1.27 Å beneath it as cut"}, "method": {"name": "r²SCAN+U (U = 2.7 eV on Mo) on a slab, with HSE06 for the band edges that are marked so", "program": "dft", "known_error": "Magnets with a gap are untested, and on ten faces of other crystals ionisation energies were on average 0.8 eV too low in r²SCAN and 0.4 eV off in HSE06, and up to 1.7 and 1.1 too low. No slab in those tests had a U."}, "notes": ["The slab was started in the crystal's magnetic order, and no other was tried at the face.", "The moments are sizes, for each element's outermost atoms, however deep those lie. Each is within a sphere whose radius is about 0.4 of its atom's shortest bond, so a change in that bond at the face changes the value by that alone.", "The cut breaks 9.5 Mo–O (2.13 Å) bonds per nm², for the two new faces together.", "With a U, the d or f electrons at a face may have several states, and no other was sought.", "The slab is bare and stoichiometric. A learned potential (PET-OMat) chose its cut and starting positions, from which r²SCAN+U relaxed it, with its middle held. A reconstruction may have been missed.", "The remaining notes are on the crystal's structure and ground state.", "The gap in r²SCAN+U may be too narrow, but a U on Mo or W can also open a gap in a crystal that is really a metal.", "r²SCAN+U can choose the wrong magnetic order, or give one to a crystal that really has none."], "caution": "Some of these results are doubtful; see the notes after them.", "values": {"surface_energy_J_per_m2": 0.88, "ionisation_energy_eV": 5.44, "electron_affinity_eV": 4.6, "ionisation_energy_hse06_eV": 5.24, "electron_affinity_hse06_eV": 4.35, "gap_at_face_eV": 0.84, "tensile_surface_stress_averaged_over_directions_N_per_m": 0.5, "outer_atoms_move_out_from_slab_middle_A": {"O": -0.04}, "moment_within_spheres_of_topmost_atoms_μB": {"Mo": 1.61}, "their_moment_within_spheres_in_the_crystal_μB": {"Mo": 1.7}}, "structure": {"cell": {"a": 6.738, "b": 6.817, "c": 3.126}, "sites": [["Nb", "2a", 0, 0, 0], ["Mo", "2c", 0.5, 0, 0.5], ["O", "4g", 0.2902, 0, 0], ["O", "4j", 0, 0.187, 0.5]], "relaxed_in": "r²SCAN+U (U = 2.7 eV on Mo)", "starting_structure": "a calculated one from the Materials Project", "slab": {"atoms": 72, "thickness_A": 20.5, "surface_cell": {"a": 6.25, "b": 6.74, "gamma": 90.0}}}, "ground_state": {"method": "r²SCAN+U", "program": "dft", "energy_above_hull_meV_per_atom": 13, "magnetic_order": "antiferromagnetic"}, "notes_on_the_results": {"notes": ["Relaxed in a learned potential, the crystal itself gains a little by distorting, which may have lowered this surface energy by up to 0.08 J/m².", "The remaining notes are on the crystal's structure and ground state.", "The crystal lies 13 meV per atom above another structure of this formula, one from our own calculations in space group I4_1md.", "A U works against bonds between atoms of Mo or W, and favours moments in their place: in our tests with r²SCAN, it removed the pairs of MoO₂'s measured structure, and took the real La₂Mo₂O₇ from 9 to 67 meV per atom above the hull. Here such atoms have moments and lie near enough to bond, so those moments, the structure and any gap may be false, and the crystal may seem more stable than it is."]}, "run_times": {"this_property": ["The learned potential PET-OMat, first guess at the structure, which DFT may not use (12 atoms): 7 s on 4 vCPUs (Intel Xeon).", "The learned potential PET-OMat, screening and relaxations of candidate slabs, 3 runs (at most 96 atoms): from 67 s (1 face) to 4.6 min (13 faces) on 16 vCPUs, summing to 7.3 min.", "r²SCAN+U relaxation in a fixed cell, 2 runs (16 k-points, spin-polarised, cell with vacuum): 5 s (48 atoms, 5 steps) and 7 s (72 atoms, 6 steps) on one H100 GPU.", "r²SCAN+U relaxation in a fixed cell, 5 runs (spin-polarised, cell with vacuum): from 57 s (48 atoms, 10 k-points, 7 steps) to 5.1 min (48 atoms, 16 k-points, 20 steps) on 16 vCPUs (AMD EPYC), summing to 14 min.", "r²SCAN+U single point, 4 runs (spin-polarised): from 11 s (12 atoms, 250 k-points) to 3.5 min (48 atoms, 25 k-points, cell with vacuum) on 4 vCPUs, summing to 4.9 min.", "r²SCAN+U single point (72 atoms, 25 k-points, spin-polarised, cell with vacuum): 5 s on one H100 GPU.", "r²SCAN+U single point, 7 runs (spin-polarised): from 20 s (48 atoms, 8 k-points, cell with vacuum) to 3.0 min (72 atoms, 72 k-points, cell with vacuum) on 16 vCPUs (AMD EPYC), summing to 7.8 min.", "r²SCAN+U single point with band energies, 2 runs (72 atoms, spin-polarised, cell with vacuum): 78 s (25 k-points, bands at 16 k-points) and 2.2 min (18 k-points, bands at 22 k-points) on 16 vCPUs (AMD EPYC).", "r²SCAN+U single point with band energies, 2 runs (12 atoms, bands at 1 k-point, spin-polarised): 5 s (54 k-points) and 10 s (180 k-points) on 4 vCPUs.", "HSE06 single point with band energies (12 atoms, 54 k-points, bands at 5 k-points, spin-polarised): 27 s on 16 vCPUs (AMD EPYC).", "PBEsol+U single point (12 atoms, 3×3×3 k-mesh, spin-polarised): 4 s on 4 vCPUs (Intel Xeon 6975P-C).", "HSE06 single point, 4 runs (spin-polarised): from 50 s (12 atoms, 54 k-points) to 2.0 h (48 atoms, 12 k-points, cell with vacuum) on 16 vCPUs, summing to 3.7 h.", "Together these used 69 vCPU-hours and 17 s of an H100.", "These runs were for 3 cuts of its faces together."]}}